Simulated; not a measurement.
{"formula": "Co2Al5", "space_group": "P6_3/mmc", "property": "plasma frequency and Fermi velocity", "method": {"name": "r²SCAN", "program": "The DFT code and BoltzTraP2 26.3.1", "known_error": "In our tests on 28 metals, its plasma frequencies missed the measured ones by 13% in the median and were mostly too high, most of all in the magnets Fe and FeSn, at 1.7 and 2.6 times the measured."}, "notes": ["BoltzTraP2 interpolated the bands from 133 irreducible k-points. The sums over the Fermi surface are at 300 K, without spin–orbit coupling. The plasma frequency is Drude's, unscreened. All electrons are taken to have one mean free path λ, which isn't calculated. Correlations that make electrons heavier are left out."], "structure": {"cell": {"a": 7.613, "c": 7.519}, "sites": [["Co", "2c", "1/3", "2/3", 0.25], ["Co", "6h", 0.8731, 0.7462, 0.25], ["Al", "2a", 0, 0, 0], ["Al", "6h", 0.5318, 0.0636, 0.25], ["Al", "12k", 0.1939, 0.3878, 0.0609]], "relaxed_in": "r²SCAN", "starting_structure": "a measured one from the Crystallography Open Database"}, "values": {"plasma_frequency_eV": 2.26, "rms_fermi_velocity_1e5_m_per_s": 4.68, "resistivity_times_mean_free_path_1e-16_ohm_m2": 46.2, "lowest_plasma_frequency_eV": 1.77, "highest_plasma_frequency_eV": 2.47, "resistivity_times_mean_free_path_along_best_axis_1e-16_ohm_m2": 39.9, "resistivity_times_mean_free_path_along_worst_axis_1e-16_ohm_m2": 67.8}, "ground_state": {"method": "r²SCAN", "program": "dft", "energy_above_hull_meV_per_atom": 0, "magnetic_order": "none"}, "notes_on_the_results": {"notes": ["The plasma frequency is 2.47 eV in the ab plane and 1.77 along c, with a root mean square of 2.26.", "The resistivity times λ is 39.9 × 10⁻¹⁶ Ω m² in the ab plane and 67.8 along c, with a harmonic mean of 46.2."]}, "run_times": {"this_property": ["r²SCAN single point with band energies, 5 runs (28 atoms, 150 k-points): from 17 s (bands at 28 k-points) to 98 s (bands at 320 k-points) on 16 vCPUs (AMD EPYC), summing to 4.3 min.", "BoltzTraP2, band interpolation and Boltzmann transport, 3 runs (28 atoms, 8 bands): from 3 s (28 irreducible k-points) to 3 s (133 irreducible k-points) on 4 vCPUs (AMD EPYC), summing to 9 s.", "Together these used 69 vCPU-minutes."]}}